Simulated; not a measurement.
{"formula": "K2CaMgH6", "space_group": "Fm-3m", "property": "Bader charges", "method": {"name": "r²SCAN, with Bader's analysis of the density", "program": "our DFT code", "known_error": "In our tests on over 100 crystals, our DFT code's and VASP's mean charges of an element differed by 0.01 e in the median, and by about 0.3 e at most, in perchlorates, where our DFT code's match a calculation with all the electrons."}, "notes": ["A Bader charge is not an oxidation state: in a salt it's usually smaller, and in an alloy it also counts how the atoms share the space.", "Our own script averages the atoms' charges, and gives any maximum of the density on a bond between two like atoms of a non-metal or metalloid to those atoms.", "The remaining notes are on the crystal's structure and ground state.", "The gap in r²SCAN is typically 20 to 30% too narrow, by our tests."], "values": {"mean_charges_e": {"K": 0.8, "Ca": 1.48, "Mg": 1.67, "H": -0.79}, "mean_basin_volumes_Å3": {"K": 20.9, "Ca": 14.1, "Mg": 6.0, "H": 14.6}}, "structure": {"cell": {"a": 8.423}, "sites": [["K", "8c", 0.25, 0.25, 0.25], ["Ca", "4a", 0, 0, 0], ["Mg", "4b", 0.5, 0.5, 0.5], ["H", "24e", 0.2645, 0, 0]], "relaxed_in": "r²SCAN", "starting_structure": "a calculated one from the Open Quantum Materials Database"}, "ground_state": {"method": "r²SCAN", "program": "our DFT code", "energy_above_hull_meV_per_atom": 32, "magnetic_order": "none"}, "run_times": {"this_property": ["Our DFT code, r²SCAN single point with Bader charges (10 atoms, 7×7×7 k-mesh): 7 s on 4 vCPUs (Intel Xeon)."]}}